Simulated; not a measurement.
{"material": "amorphous Ta₀.₇Er₀.₃O₂.₂ on 4H-SiC", "family": "amorphous insulators on GaN and silicon carbide", "design": {"channel": "4H-SiC", "host": "Ta", "guest": "Er", "share": 0.3, "nitrogen": 0}, "what": "one periodic stack of amorphous Ta₀.₇Er₀.₃O₂.₂ and 4H-SiC(0001), with two interfaces", "formula": "Er9Ta21C120H24O78Si120", "method": "Quenched from the melt with the learned potential PET-MAD, and partly relaxed in r²SCAN (our DFT code) with the channel's inner planes held. The barriers use this stack's line-up, HSE06 edges for the channel, and dielectric-dependent PBE0 edges for the vibrating glass. The channel is two mirrored halves, whose backs are capped with hydrogen and face each other across a gap.", "check_against_measurements": {"summary": "Barriers for holes were compared with 18 photoemission values from three groups, mostly of simple oxides on GaN. A change of insulator within one group's values was 0.63 eV off, against 1.03 eV for predicting no change, but among the metal oxides alone it was hardly better than predicting no change. Barriers for electrons failed the same check (1.6 eV off, no better than no change), and oxynitrides, the interface's own dipole and the other properties are unchecked.", "properties": {"barrier for holes": {"bar": "missed, with an error in a change of 0.63 eV, where 0.5 was allowed and predicting no change gives 1.03", "least_change_taken_as_resolved": "0.65 eV"}}, "failed": {"barrier for electrons": "an error in a change of 1.63 eV, against a bar of 0.50 and 1.60 for predicting no change"}}, "known_limit": "Against 12 measured cases on GaN and SiC, ten of this method's conduction edges were within about 0.8 eV, as often high as low. MgO's was about 3 eV too low, and that of an oxide of Al and Ti 1.5 eV too high. So a change in the barrier for electrons between insulators was no better than predicting none. Where our DFT code holds a lanthanide's 4f shell in the core, it uses pslibrary's PAW files with an added f projector. That projector was set by agreement with VASP, so a repeat in VASP isn't wholly independent.", "caveats": ["The learned potential treated Er as Y. DFT has Er with its 4f shell in the core, so the edges leave out any 4f levels.", "By our own rule, a cell is partly crystallised if its cations' strongest Bragg peak is over half a perfect crystal's. Glassy ones have 0.15 to 0.4 of it, and some lie between.", "The hybrid's gaps of these glasses can miss those of real films by about 2 eV either way. Silica's is 9.9 eV against a measured 8.9 (Afanas'ev and Stesmans, 2000), and MgO's barriers on GaN are 2.3 eV for holes and 0.1 for electrons, against a measured 1.2 and 2.8 (Supardan and colleagues, 2019)."], "quench_ps": 13.8, "partly_crystallised": false, "strongest_bragg_peak_of_the_cations": 0.347, "barriers_ev": {"electrons": 0.468, "holes": 1.99}, "r2scan_gap_at_one_k_point_ev": 2.744, "largest_force_left_ev_angstrom": 0.142, "structure_from_learned_potential": {"lattice_angstrom": [[9.228, 5.328, 0.0], [-9.228, 5.328, 0.0], [0.0, 0.0, 45.484]], "sites_fractional": [["Si", 0.9986, 0.5029, 0.6016], ["Si", 0.164, 0.8321, 0.6025], ["Si", 0.9992, 0.0018, 0.6053], ["Si", 0.1705, 0.3367, 0.6031], ["Si", 0.3294, 0.6681, 0.603], ["Si", 0.3356, 0.1732, 0.6025], ["Si", 0.5031, 0.5046, 0.6009], ["Si", 0.6676, 0.8379, 0.6046], ["Si", 0.4998, 0.0049, 0.6027], ["Si", 0.6675, 0.3386, 0.602], ["Si", 0.8308, 0.6674, 0.6017], ["Si", 0.8315, 0.17, 0.602], ["C", 0.1654, 0.6682, 0.5879], ["C", 0.3315, 0.0023, 0.5896], ["C", 0.1658, 0.1678, 0.5895], ["C", 0.3342, 0.5039, 0.5887], ["C", 0.4987, 0.8358, 0.5903], ["C", 0.5012, 0.3365, 0.5879], ["C", 0.6676, 0.6721, 0.5885], ["C", 0.8343, 0.0033, 0.5896], ["C", 0.6654, 0.1703, 0.5882], ["C", 0.8328, 0.5024, 0.5879], ["C", 0.9987, 0.8354, 0.5897], ["C", 0.0019, 0.3358, 0.5896], ["Si", 0.1666, 0.667, 0.5469], ["Si", 0.3329, 0.0003, 0.5475], ["Si", 0.1659, 0.1665, 0.5477], ["Si", 0.3332, 0.5007, 0.5472], ["Si", 0.4999, 0.8337, 0.5479], ["Si", 0.5002, 0.3335, 0.5468], ["Si", 0.667, 0.6681, 0.5471], ["Si", 0.8337, 0.0004, 0.5479], ["Si", 0.6662, 0.1671, 0.547], ["Si", 0.8331, 0.5004, 0.5468], ["Si", 0.9997, 0.834, 0.5476], ["Si", 0.0006, 0.3335, 0.5475], ["C", 0.1667, 0.5, 0.5334], ["C", 0.3333, 0.8333, 0.5334], ["C", 0.1667, 1.0, 0.5334], ["C", 0.3333, 0.3333, 0.5334], ["C", 0.5, 0.6667, 0.5334], ["C", 0.5, 0.1667, 0.5334], ["C", 0.6667, 0.5, 0.5334], ["C", 0.8333, 0.8333, 0.5334], ["C", 0.6667, 1.0, 0.5334], ["C", 0.8333, 0.3333, 0.5334], ["C", 0.0, 0.6667, 0.5334], ["C", 0.0, 0.1667, 0.5334], ["Si", 0.1667, 0.5, 0.4918], ["Si", 0.3333, 0.8333, 0.4918], ["Si", 0.1667, 1.0, 0.4918], ["Si", 0.3333, 0.3333, 0.4918], ["Si", 0.5, 0.6667, 0.4918], ["Si", 0.5, 0.1667, 0.4918], ["Si", 0.6667, 0.5, 0.4918], ["Si", 0.8333, 0.8333, 0.4918], ["Si", 0.6667, 1.0, 0.4918], ["Si", 0.8333, 0.3333, 0.4918], ["Si", 0.0, 0.6667, 0.4918], ["Si", 0.0, 0.1667, 0.4918], ["C", 0.1667, 0.6667, 0.4779], ["C", 0.3333, 0.0, 0.4779], ["C", 0.1667, 0.1667, 0.4779], ["C", 0.3333, 0.5, 0.4779], ["C", 0.5, 0.8333, 0.4779], ["C", 0.5, 0.3333, 0.4779], ["C", 0.6667, 0.6667, 0.4779], ["C", 0.8333, 0.0, 0.4779], ["C", 0.6667, 0.1667, 0.4779], ["C", 0.8333, 0.5, 0.4779], ["C", 0.0, 0.8333, 0.4779], ["C", 0.0, 0.3333, 0.4779], ["Si", 0.1667, 0.6667, 0.4364], ["Si", 0.3333, 0.0, 0.4364], ["Si", 0.1667, 0.1667, 0.4364], ["Si", 0.3333, 0.5, 0.4364], ["Si", 0.5, 0.8333, 0.4364], ["Si", 0.5, 0.3333, 0.4364], ["Si", 0.6667, 0.6667, 0.4364], ["Si", 0.8333, 0.0, 0.4364], ["Si", 0.6667, 0.1667, 0.4364], ["Si", 0.8333, 0.5, 0.4364], ["Si", 0.0, 0.8333, 0.4364], ["Si", 0.0, 0.3333, 0.4364], ["C", 1.0, 0.5, 0.4227], ["C", 0.1667, 0.8333, 0.4227], ["C", 0.0, 0.0, 0.4227], ["C", 0.1667, 0.3333, 0.4227], ["C", 0.3333, 0.6667, 0.4227], ["C", 0.3333, 0.1667, 0.4227], ["C", 0.5, 0.5, 0.4227], ["C", 0.6667, 0.8333, 0.4227], ["C", 0.5, 1.0, 0.4227], ["C", 0.6667, 0.3333, 0.4227], ["C", 0.8333, 0.6667, 0.4227], ["C", 0.8333, 0.1667, 0.4227], ["Si", 1.0, 0.5, 0.3811], ["Si", 0.1667, 0.8333, 0.3811], ["Si", 0.0, 0.0, 0.3811], ["Si", 0.1667, 0.3333, 0.3811], ["Si", 0.3333, 0.6667, 0.3811], ["Si", 0.3333, 0.1667, 0.3811], ["Si", 0.5, 0.5, 0.3811], ["Si", 0.6667, 0.8333, 0.3811], ["Si", 0.5, 1.0, 0.3811], ["Si", 0.6667, 0.3333, 0.3811], ["Si", 0.8333, 0.6667, 0.3811], ["Si", 0.8333, 0.1667, 0.3811], ["C", 0.1667, 0.6667, 0.3672], ["C", 0.3333, 0.0, 0.3672], ["C", 0.1667, 0.1667, 0.3672], ["C", 0.3333, 0.5, 0.3672], ["C", 0.5, 0.8333, 0.3672], ["C", 0.5, 0.3333, 0.3672], ["C", 0.6667, 0.6667, 0.3672], ["C", 0.8333, 0.0, 0.3672], ["C", 0.6667, 0.1667, 0.3672], ["C", 0.8333, 0.5, 0.3672], ["C", 0.0, 0.8333, 0.3672], ["C", 0.0, 0.3333, 0.3672], ["H", 0.1667, 0.6667, 0.3437], ["H", 0.3333, 0.0, 0.3437], ["H", 0.1667, 0.1667, 0.3437], ["H", 0.3333, 0.5, 0.3437], ["H", 0.5, 0.8333, 0.3437], ["H", 0.5, 0.3333, 0.3437], ["H", 0.6667, 0.6667, 0.3437], ["H", 0.8333, 0.0, 0.3437], ["H", 0.6667, 0.1667, 0.3437], ["H", 0.8333, 0.5, 0.3437], ["H", 0.0, 0.8333, 0.3437], ["H", 0.0, 0.3333, 0.3437], ["Si", 0.0006, 0.4911, 0.9967], ["Si", 0.1598, 0.833, 0.9981], ["Si", 0.996, 0.0002, 0.0022], ["Si", 0.1678, 0.3337, 0.0007], ["Si", 0.3327, 0.6712, 0.9992], ["Si", 0.3338, 0.1708, 0.0005], ["Si", 0.4976, 0.5, 0.0001], ["Si", 0.6673, 0.8372, 0.9995], ["Si", 0.5032, 0.0023, 0.9995], ["Si", 0.6667, 0.3412, 0.9987], ["Si", 0.8341, 0.6648, 0.0023], ["Si", 0.8326, 0.1695, 0.0021], ["C", 0.1626, 0.6659, 0.0115], ["C", 0.3316, 0.9993, 0.0117], ["C", 0.1656, 0.1667, 0.0143], ["C", 0.3323, 0.5031, 0.0133], ["C", 0.4993, 0.8342, 0.0138], ["C", 0.4998, 0.3354, 0.0144], ["C", 0.6657, 0.6674, 0.0133], ["C", 0.8313, 0.0017, 0.015], ["C", 0.6656, 0.1718, 0.0135], ["C", 0.8374, 0.4986, 0.0134], ["C", 0.9989, 0.8344, 0.0148], ["C", 0.0019, 0.3326, 0.0144], ["Si", 0.1653, 0.6663, 0.0543], ["Si", 0.3329, 0.9994, 0.0545], ["Si", 0.1665, 0.1669, 0.0557], ["Si", 0.3332, 0.5009, 0.0552], ["Si", 0.4998, 0.8332, 0.0552], ["Si", 0.5004, 0.3337, 0.0554], ["Si", 0.6661, 0.6668, 0.0551], ["Si", 0.8327, 0.0001, 0.0559], ["Si", 0.6661, 0.1679, 0.0551], ["Si", 0.8345, 0.4991, 0.055], ["Si", 0.0003, 0.8334, 0.0558], ["Si", 0.0005, 0.3338, 0.0555], ["C", 0.1667, 0.5, 0.0691], ["C", 0.3333, 0.8333, 0.0691], ["C", 0.1667, 1.0, 0.0691], ["C", 0.3333, 0.3333, 0.0691], ["C", 0.5, 0.6667, 0.0691], ["C", 0.5, 0.1667, 0.0691], ["C", 0.6667, 0.5, 0.0691], ["C", 0.8333, 0.8333, 0.0691], ["C", 0.6667, 1.0, 0.0691], ["C", 0.8333, 0.3333, 0.0691], ["C", 0.0, 0.6667, 0.0691], ["C", 0.0, 0.1667, 0.0691], ["Si", 0.1667, 0.5, 0.1107], ["Si", 0.3333, 0.8333, 0.1107], ["Si", 0.1667, 1.0, 0.1107], ["Si", 0.3333, 0.3333, 0.1107], ["Si", 0.5, 0.6667, 0.1107], ["Si", 0.5, 0.1667, 0.1107], ["Si", 0.6667, 0.5, 0.1107], ["Si", 0.8333, 0.8333, 0.1107], ["Si", 0.6667, 1.0, 0.1107], ["Si", 0.8333, 0.3333, 0.1107], ["Si", 0.0, 0.6667, 0.1107], ["Si", 0.0, 0.1667, 0.1107], ["C", 0.1667, 0.6667, 0.1246], ["C", 0.3333, 0.0, 0.1246], ["C", 0.1667, 0.1667, 0.1246], ["C", 0.3333, 0.5, 0.1246], ["C", 0.5, 0.8333, 0.1246], ["C", 0.5, 0.3333, 0.1246], ["C", 0.6667, 0.6667, 0.1246], ["C", 0.8333, 0.0, 0.1246], ["C", 0.6667, 0.1667, 0.1246], ["C", 0.8333, 0.5, 0.1246], ["C", 0.0, 0.8333, 0.1246], ["C", 0.0, 0.3333, 0.1246], ["Si", 0.1667, 0.6667, 0.1661], ["Si", 0.3333, 0.0, 0.1661], ["Si", 0.1667, 0.1667, 0.1661], ["Si", 0.3333, 0.5, 0.1661], ["Si", 0.5, 0.8333, 0.1661], ["Si", 0.5, 0.3333, 0.1661], ["Si", 0.6667, 0.6667, 0.1661], ["Si", 0.8333, 0.0, 0.1661], ["Si", 0.6667, 0.1667, 0.1661], ["Si", 0.8333, 0.5, 0.1661], ["Si", 0.0, 0.8333, 0.1661], ["Si", 0.0, 0.3333, 0.1661], ["C", 1.0, 0.5, 0.1798], ["C", 0.1667, 0.8333, 0.1798], ["C", 0.0, 0.0, 0.1798], ["C", 0.1667, 0.3333, 0.1798], ["C", 0.3333, 0.6667, 0.1798], ["C", 0.3333, 0.1667, 0.1798], ["C", 0.5, 0.5, 0.1798], ["C", 0.6667, 0.8333, 0.1798], ["C", 0.5, 1.0, 0.1798], ["C", 0.6667, 0.3333, 0.1798], ["C", 0.8333, 0.6667, 0.1798], ["C", 0.8333, 0.1667, 0.1798], ["Si", 1.0, 0.5, 0.2214], ["Si", 0.1667, 0.8333, 0.2214], ["Si", 0.0, 0.0, 0.2214], ["Si", 0.1667, 0.3333, 0.2214], ["Si", 0.3333, 0.6667, 0.2214], ["Si", 0.3333, 0.1667, 0.2214], ["Si", 0.5, 0.5, 0.2214], ["Si", 0.6667, 0.8333, 0.2214], ["Si", 0.5, 1.0, 0.2214], ["Si", 0.6667, 0.3333, 0.2214], ["Si", 0.8333, 0.6667, 0.2214], ["Si", 0.8333, 0.1667, 0.2214], ["C", 0.1667, 0.6667, 0.2353], ["C", 0.3333, 0.0, 0.2353], ["C", 0.1667, 0.1667, 0.2353], ["C", 0.3333, 0.5, 0.2353], ["C", 0.5, 0.8333, 0.2353], ["C", 0.5, 0.3333, 0.2353], ["C", 0.6667, 0.6667, 0.2353], ["C", 0.8333, 0.0, 0.2353], ["C", 0.6667, 0.1667, 0.2353], ["C", 0.8333, 0.5, 0.2353], ["C", 0.0, 0.8333, 0.2353], ["C", 0.0, 0.3333, 0.2353], ["H", 0.1667, 0.6667, 0.2588], ["H", 0.3333, 0.0, 0.2588], ["H", 0.1667, 0.1667, 0.2588], ["H", 0.3333, 0.5, 0.2588], ["H", 0.5, 0.8333, 0.2588], ["H", 0.5, 0.3333, 0.2588], ["H", 0.6667, 0.6667, 0.2588], ["H", 0.8333, 0.0, 0.2588], ["H", 0.6667, 0.1667, 0.2588], ["H", 0.8333, 0.5, 0.2588], ["H", 0.0, 0.8333, 0.2588], ["H", 0.0, 0.3333, 0.2588], ["O", 0.0064, 0.4543, 0.9614], ["O", 0.5555, 0.4096, 0.6878], ["O", 0.4887, 0.4898, 0.9643], ["O", 0.7086, 0.6919, 0.787], ["O", 0.3692, 0.523, 0.6872], ["O", 0.8116, 0.7252, 0.9186], ["O", 0.3292, 0.6835, 0.9629], ["Ta", 0.1439, 0.1239, 0.729], ["Er", 0.7629, 0.2845, 0.8821], ["O", 0.6768, 0.3466, 0.6385], ["Ta", 0.3026, 0.5248, 0.7269], ["O", 0.9554, 0.4762, 0.7422], ["Ta", 0.8376, 0.6763, 0.8167], ["O", 0.9833, 0.9887, 0.9658], ["O", 0.1236, 0.5007, 0.6942], ["O", 0.6736, 0.4681, 0.7435], ["O", 0.3695, 0.2127, 0.7391], ["O", 0.4914, 0.1303, 0.6903], ["O", 0.7399, 0.6872, 0.6962], ["O", 0.8154, 0.6488, 0.6379], ["O", 0.9626, 0.6859, 0.8532], ["Ta", 0.6715, 0.1659, 0.8148], ["O", 0.2541, 0.641, 0.7502], ["Ta", 0.1809, 0.97, 0.7948], ["O", 0.2228, 0.9862, 0.8606], ["O", 0.1628, 0.2711, 0.9129], ["O", 0.7707, 0.3557, 0.6876], ["O", 0.332, 0.1924, 0.9652], ["Ta", 0.6648, 0.1715, 0.6638], ["O", 0.5801, 0.1991, 0.8482], ["Ta", 0.541, 0.2794, 0.7199], ["O", 0.4786, 0.5631, 0.7421], ["O", 0.2474, 0.799, 0.6911], ["O", 0.8345, 0.1747, 0.966], ["O", 0.2569, 0.2147, 0.69], ["O", 0.1976, 0.3467, 0.6391], ["O", 0.3065, 0.5553, 0.9058], ["Ta", 0.0032, 0.29, 0.9354], ["O", 0.6758, 0.8442, 0.64], ["Er", 0.8278, 0.9346, 0.6747], ["Er", 0.2345, 0.6199, 0.802], ["O", 0.1632, 0.8207, 0.6386], ["O", 0.8153, 0.1764, 0.6378], ["O", 0.0674, 0.9672, 0.9081], ["O", 0.6774, 0.555, 0.8385], ["O", 0.7837, 0.4658, 0.9068], ["O", 0.9901, 0.8806, 0.8132], ["O", 0.8921, 0.5631, 0.7948], ["O", 0.2217, 0.8984, 0.7621], ["O", 0.5066, 0.4969, 0.6366], ["O", 0.5079, 0.0274, 0.639], ["Ta", 0.7936, 0.3946, 0.7668], ["O", 0.0964, 0.0795, 0.7699], ["O", 0.343, 0.1836, 0.9102], ["O", 0.7822, 0.9537, 0.8117], ["Ta", 0.7114, 0.6775, 0.7404], ["O", 0.8263, 0.2073, 0.8407], ["Er", 0.93, 0.294, 0.7125], ["Ta", 0.3388, 0.7214, 0.9219], ["O", 0.1658, 0.336, 0.7368], ["O", 0.5254, 0.0053, 0.9641], ["O", 0.1188, 0.9543, 0.7112], ["O", 0.3226, 0.1467, 0.8077], ["O", 0.8703, 0.1009, 0.9199], ["O", 0.6436, 0.1406, 0.9149], ["O", 0.973, 0.1042, 0.7115], ["Ta", 0.7677, 0.5383, 0.6723], ["O", 0.1312, 0.832, 0.9619], ["O", 0.9022, 0.741, 0.7457], ["O", 0.2043, 0.6284, 0.8518], ["O", 0.6827, 0.8438, 0.7469], ["O", 0.0539, 0.1504, 0.8579], ["Ta", 0.3452, 0.3236, 0.9351], ["O", 0.5202, 0.4527, 0.9137], ["O", 0.9977, 0.9967, 0.6414], ["O", 0.2201, 0.7768, 0.9007], ["Er", 0.2607, 0.0048, 0.6715], ["O", 0.9987, 0.513, 0.6374], ["Ta", 0.3563, 0.3737, 0.6637], ["O", 0.8406, 0.666, 0.9665], ["Er", 0.1757, 0.4102, 0.8667], ["O", 0.3015, 0.6591, 0.639], ["O", 0.739, 0.0897, 0.6896], ["Er", 0.4897, 0.3342, 0.8321], ["O", 0.9593, 0.6323, 0.6859], ["Ta", 0.1922, 0.124, 0.8798], ["Ta", 0.1584, 0.7764, 0.8589], ["O", 0.1727, 0.3297, 0.964], ["O", 0.6765, 0.8619, 0.9643], ["Ta", 0.6294, 0.8417, 0.7881], ["O", 0.9933, 0.3773, 0.9008], ["O", 0.2155, 0.8229, 0.8175], ["O", 0.6704, 0.3749, 0.9634], ["O", 0.6323, 0.3083, 0.7968], ["Er", 0.0961, 0.7299, 0.7302], ["Ta", 0.6993, 0.5237, 0.9333], ["Ta", 0.6729, 0.012, 0.9367], ["O", 0.3269, 0.3164, 0.8625], ["Er", 0.9908, 0.164, 0.8125], ["O", 0.1456, 0.397, 0.8173], ["Ta", 0.9825, 0.8513, 0.9399], ["Ta", 0.1505, 0.6408, 0.6648], ["O", 0.5658, 0.9874, 0.7952], ["O", 0.3437, 0.1904, 0.6385], ["O", 0.4602, 0.6961, 0.8046], ["O", 0.5311, 0.8486, 0.9131], ["O", 0.8402, 0.2581, 0.7853], ["O", 0.674, 0.2331, 0.7397]]}, "structure_after_r2scan": {"lattice_angstrom": [[9.228, 5.328, 0.0], [-9.228, 5.328, 0.0], [0.0, 0.0, 45.484]], "sites_fractional": [["Si", 0.9997, 0.5012, 0.6015], ["Si", 0.1657, 0.8305, 0.603], ["Si", 0.9987, 0.9993, 0.6052], ["Si", 0.1713, 0.3338, 0.6028], ["Si", 0.3302, 0.6654, 0.6027], ["Si", 0.3358, 0.1692, 0.6024], ["Si", 0.5033, 0.5014, 0.601], ["Si", 0.6685, 0.8358, 0.6048], ["Si", 0.5013, 0.0031, 0.6029], ["Si", 0.6688, 0.336, 0.602], ["Si", 0.8316, 0.6648, 0.6019], ["Si", 0.833, 0.168, 0.6014], ["C", 0.1664, 0.6668, 0.588], ["C", 0.3328, 1.0, 0.5896], ["C", 0.1663, 0.1653, 0.5896], ["C", 0.3351, 0.5015, 0.5888], ["C", 0.4996, 0.8338, 0.5905], ["C", 0.5019, 0.3339, 0.5881], ["C", 0.668, 0.6696, 0.5889], ["C", 0.8344, 0.0011, 0.5894], ["C", 0.6664, 0.1683, 0.5881], ["C", 0.8336, 0.5005, 0.588], ["C", 0.9997, 0.8332, 0.59], ["C", 0.0033, 0.3346, 0.5895], ["Si", 0.1666, 0.6669, 0.547], ["Si", 0.333, 0.9998, 0.5476], ["Si", 0.166, 0.1659, 0.5477], ["Si", 0.3334, 0.5003, 0.5472], ["Si", 0.5, 0.8334, 0.548], ["Si", 0.5004, 0.3331, 0.5469], ["Si", 0.667, 0.6677, 0.5473], ["Si", 0.8336, 0.9998, 0.5478], ["Si", 0.6661, 0.1668, 0.5469], ["Si", 0.8332, 0.5, 0.5468], ["Si", 0.9999, 0.8335, 0.5478], ["Si", 0.001, 0.3334, 0.5474], ["C", 0.1667, 0.5, 0.5334], ["C", 0.3333, 0.8333, 0.5334], ["C", 0.1667, 1.0, 0.5334], ["C", 0.3333, 0.3333, 0.5334], ["C", 0.5, 0.6667, 0.5334], ["C", 0.5, 0.1667, 0.5334], ["C", 0.6667, 0.5, 0.5334], ["C", 0.8333, 0.8333, 0.5334], ["C", 0.6667, 1.0, 0.5334], ["C", 0.8333, 0.3333, 0.5334], ["C", 0.0, 0.6667, 0.5334], ["C", 0.0, 0.1667, 0.5334], ["Si", 0.1667, 0.5, 0.4918], ["Si", 0.3333, 0.8333, 0.4918], ["Si", 0.1667, 1.0, 0.4918], ["Si", 0.3333, 0.3333, 0.4918], ["Si", 0.5, 0.6667, 0.4918], ["Si", 0.5, 0.1667, 0.4918], ["Si", 0.6667, 0.5, 0.4918], ["Si", 0.8333, 0.8333, 0.4918], ["Si", 0.6667, 1.0, 0.4918], ["Si", 0.8333, 0.3333, 0.4918], ["Si", 0.0, 0.6667, 0.4918], ["Si", 0.0, 0.1667, 0.4918], ["C", 0.1667, 0.6667, 0.4779], ["C", 0.3333, 0.0, 0.4779], ["C", 0.1667, 0.1667, 0.4779], ["C", 0.3333, 0.5, 0.4779], ["C", 0.5, 0.8333, 0.4779], ["C", 0.5, 0.3333, 0.4779], ["C", 0.6667, 0.6667, 0.4779], ["C", 0.8333, 0.0, 0.4779], ["C", 0.6667, 0.1667, 0.4779], ["C", 0.8333, 0.5, 0.4779], ["C", 0.0, 0.8333, 0.4779], ["C", 0.0, 0.3333, 0.4779], ["Si", 0.1667, 0.6667, 0.4364], ["Si", 0.3333, 0.0, 0.4364], ["Si", 0.1667, 0.1667, 0.4364], ["Si", 0.3333, 0.5, 0.4364], ["Si", 0.5, 0.8333, 0.4364], ["Si", 0.5, 0.3333, 0.4364], ["Si", 0.6667, 0.6667, 0.4364], ["Si", 0.8333, 0.0, 0.4364], ["Si", 0.6667, 0.1667, 0.4364], ["Si", 0.8333, 0.5, 0.4364], ["Si", 0.0, 0.8333, 0.4364], ["Si", 0.0, 0.3333, 0.4364], ["C", 1.0, 0.5, 0.4227], ["C", 0.1667, 0.8333, 0.4227], ["C", 0.0, 0.0, 0.4227], ["C", 0.1667, 0.3333, 0.4227], ["C", 0.3333, 0.6667, 0.4227], ["C", 0.3333, 0.1667, 0.4227], ["C", 0.5, 0.5, 0.4227], ["C", 0.6667, 0.8333, 0.4227], ["C", 0.5, 1.0, 0.4227], ["C", 0.6667, 0.3333, 0.4227], ["C", 0.8333, 0.6667, 0.4227], ["C", 0.8333, 0.1667, 0.4227], ["Si", 1.0, 0.5, 0.3811], ["Si", 0.1667, 0.8333, 0.3811], ["Si", 0.0, 0.0, 0.3811], ["Si", 0.1667, 0.3333, 0.3811], ["Si", 0.3333, 0.6667, 0.3811], ["Si", 0.3333, 0.1667, 0.3811], ["Si", 0.5, 0.5, 0.3811], ["Si", 0.6667, 0.8333, 0.3811], ["Si", 0.5, 1.0, 0.3811], ["Si", 0.6667, 0.3333, 0.3811], ["Si", 0.8333, 0.6667, 0.3811], ["Si", 0.8333, 0.1667, 0.3811], ["C", 0.1667, 0.6667, 0.3672], ["C", 0.3333, 0.0, 0.3672], ["C", 0.1667, 0.1667, 0.3672], ["C", 0.3333, 0.5, 0.3672], ["C", 0.5, 0.8333, 0.3672], ["C", 0.5, 0.3333, 0.3672], ["C", 0.6667, 0.6667, 0.3672], ["C", 0.8333, 0.0, 0.3672], ["C", 0.6667, 0.1667, 0.3672], ["C", 0.8333, 0.5, 0.3672], ["C", 0.0, 0.8333, 0.3672], ["C", 0.0, 0.3333, 0.3672], ["H", 0.1667, 0.6667, 0.3437], ["H", 0.3333, 0.0, 0.3437], ["H", 0.1667, 0.1667, 0.3437], ["H", 0.3333, 0.5, 0.3437], ["H", 0.5, 0.8333, 0.3437], ["H", 0.5, 0.3333, 0.3437], ["H", 0.6667, 0.6667, 0.3437], ["H", 0.8333, 0.0, 0.3437], ["H", 0.6667, 0.1667, 0.3437], ["H", 0.8333, 0.5, 0.3437], ["H", 0.0, 0.8333, 0.3437], ["H", 0.0, 0.3333, 0.3437], ["Si", 0.0005, 0.4896, 0.9967], ["Si", 0.1623, 0.8304, 0.9991], ["Si", 0.9953, 0.9957, 0.001], ["Si", 0.1675, 0.3318, 0.0008], ["Si", 0.3331, 0.668, 0.9999], ["Si", 0.3334, 0.1701, 1.0], ["Si", 0.4953, 0.4979, 0.0002], ["Si", 0.6669, 0.8351, 0.9993], ["Si", 0.5031, 0.0009, 0.9998], ["Si", 0.6675, 0.3379, 0.999], ["Si", 0.8312, 0.6628, 0.0013], ["Si", 0.833, 0.1661, 0.0014], ["C", 0.1633, 0.6634, 0.0119], ["C", 0.3323, 0.9992, 0.0117], ["C", 0.1644, 0.1639, 0.0138], ["C", 0.3311, 0.5008, 0.014], ["C", 0.4992, 0.8327, 0.0138], ["C", 0.5004, 0.3337, 0.014], ["C", 0.6645, 0.6657, 0.0131], ["C", 0.8321, 0.9995, 0.0145], ["C", 0.6669, 0.1696, 0.0134], ["C", 0.8372, 0.4981, 0.013], ["C", 0.9985, 0.8311, 0.0144], ["C", 0.0008, 0.3304, 0.0141], ["Si", 0.1652, 0.6655, 0.0545], ["Si", 0.333, 0.9997, 0.0546], ["Si", 0.1659, 0.1661, 0.0554], ["Si", 0.3329, 0.5003, 0.0554], ["Si", 0.4999, 0.833, 0.0551], ["Si", 0.5004, 0.3334, 0.0553], ["Si", 0.6659, 0.6665, 0.055], ["Si", 0.8331, 0.9998, 0.0556], ["Si", 0.6666, 0.1676, 0.0551], ["Si", 0.8347, 0.4993, 0.0548], ["Si", 0.9998, 0.8328, 0.0556], ["Si", 0.0002, 0.3331, 0.0554], ["C", 0.1667, 0.5, 0.0691], ["C", 0.3333, 0.8333, 0.0691], ["C", 0.1667, 1.0, 0.0691], ["C", 0.3333, 0.3333, 0.0691], ["C", 0.5, 0.6667, 0.0691], ["C", 0.5, 0.1667, 0.0691], ["C", 0.6667, 0.5, 0.0691], ["C", 0.8333, 0.8333, 0.0691], ["C", 0.6667, 1.0, 0.0691], ["C", 0.8333, 0.3333, 0.0691], ["C", 0.0, 0.6667, 0.0691], ["C", 0.0, 0.1667, 0.0691], ["Si", 0.1667, 0.5, 0.1107], ["Si", 0.3333, 0.8333, 0.1107], ["Si", 0.1667, 1.0, 0.1107], ["Si", 0.3333, 0.3333, 0.1107], ["Si", 0.5, 0.6667, 0.1107], ["Si", 0.5, 0.1667, 0.1107], ["Si", 0.6667, 0.5, 0.1107], ["Si", 0.8333, 0.8333, 0.1107], ["Si", 0.6667, 1.0, 0.1107], ["Si", 0.8333, 0.3333, 0.1107], ["Si", 0.0, 0.6667, 0.1107], ["Si", 0.0, 0.1667, 0.1107], ["C", 0.1667, 0.6667, 0.1246], ["C", 0.3333, 0.0, 0.1246], ["C", 0.1667, 0.1667, 0.1246], ["C", 0.3333, 0.5, 0.1246], ["C", 0.5, 0.8333, 0.1246], ["C", 0.5, 0.3333, 0.1246], ["C", 0.6667, 0.6667, 0.1246], ["C", 0.8333, 0.0, 0.1246], ["C", 0.6667, 0.1667, 0.1246], ["C", 0.8333, 0.5, 0.1246], ["C", 0.0, 0.8333, 0.1246], ["C", 0.0, 0.3333, 0.1246], ["Si", 0.1667, 0.6667, 0.1661], ["Si", 0.3333, 0.0, 0.1661], ["Si", 0.1667, 0.1667, 0.1661], ["Si", 0.3333, 0.5, 0.1661], ["Si", 0.5, 0.8333, 0.1661], ["Si", 0.5, 0.3333, 0.1661], ["Si", 0.6667, 0.6667, 0.1661], ["Si", 0.8333, 0.0, 0.1661], ["Si", 0.6667, 0.1667, 0.1661], ["Si", 0.8333, 0.5, 0.1661], ["Si", 0.0, 0.8333, 0.1661], ["Si", 0.0, 0.3333, 0.1661], ["C", 1.0, 0.5, 0.1798], ["C", 0.1667, 0.8333, 0.1798], ["C", 0.0, 0.0, 0.1798], ["C", 0.1667, 0.3333, 0.1798], ["C", 0.3333, 0.6667, 0.1798], ["C", 0.3333, 0.1667, 0.1798], ["C", 0.5, 0.5, 0.1798], ["C", 0.6667, 0.8333, 0.1798], ["C", 0.5, 1.0, 0.1798], ["C", 0.6667, 0.3333, 0.1798], ["C", 0.8333, 0.6667, 0.1798], ["C", 0.8333, 0.1667, 0.1798], ["Si", 1.0, 0.5, 0.2214], ["Si", 0.1667, 0.8333, 0.2214], ["Si", 0.0, 0.0, 0.2214], ["Si", 0.1667, 0.3333, 0.2214], ["Si", 0.3333, 0.6667, 0.2214], ["Si", 0.3333, 0.1667, 0.2214], ["Si", 0.5, 0.5, 0.2214], ["Si", 0.6667, 0.8333, 0.2214], ["Si", 0.5, 1.0, 0.2214], ["Si", 0.6667, 0.3333, 0.2214], ["Si", 0.8333, 0.6667, 0.2214], ["Si", 0.8333, 0.1667, 0.2214], ["C", 0.1667, 0.6667, 0.2353], ["C", 0.3333, 0.0, 0.2353], ["C", 0.1667, 0.1667, 0.2353], ["C", 0.3333, 0.5, 0.2353], ["C", 0.5, 0.8333, 0.2353], ["C", 0.5, 0.3333, 0.2353], ["C", 0.6667, 0.6667, 0.2353], ["C", 0.8333, 0.0, 0.2353], ["C", 0.6667, 0.1667, 0.2353], ["C", 0.8333, 0.5, 0.2353], ["C", 0.0, 0.8333, 0.2353], ["C", 0.0, 0.3333, 0.2353], ["H", 0.1667, 0.6667, 0.2588], ["H", 0.3333, 0.0, 0.2588], ["H", 0.1667, 0.1667, 0.2588], ["H", 0.3333, 0.5, 0.2588], ["H", 0.5, 0.8333, 0.2588], ["H", 0.5, 0.3333, 0.2588], ["H", 0.6667, 0.6667, 0.2588], ["H", 0.8333, 0.0, 0.2588], ["H", 0.6667, 0.1667, 0.2588], ["H", 0.8333, 0.5, 0.2588], ["H", 0.0, 0.8333, 0.2588], ["H", 0.0, 0.3333, 0.2588], ["O", 0.0043, 0.4528, 0.9609], ["O", 0.5683, 0.4024, 0.6883], ["O", 0.4732, 0.4849, 0.9649], ["O", 0.7343, 0.6984, 0.7883], ["O", 0.372, 0.5074, 0.688], ["O", 0.8693, 0.6853, 0.9138], ["O", 0.3301, 0.6751, 0.9634], ["Ta", 0.1528, 0.1099, 0.7288], ["Er", 0.7845, 0.2294, 0.8821], ["O", 0.6813, 0.3423, 0.6388], ["Ta", 0.3134, 0.5126, 0.728], ["O", 0.9652, 0.4656, 0.7412], ["Ta", 0.8486, 0.6565, 0.8176], ["O", 0.9822, 0.9753, 0.9648], ["O", 0.1253, 0.4887, 0.6934], ["O", 0.6836, 0.4568, 0.7454], ["O", 0.379, 0.2023, 0.7396], ["O", 0.5031, 0.1229, 0.691], ["O", 0.7474, 0.6762, 0.6967], ["O", 0.8171, 0.6454, 0.6383], ["O", 0.9775, 0.6669, 0.8525], ["Ta", 0.7073, 0.1358, 0.8133], ["O", 0.2607, 0.6261, 0.7511], ["Ta", 0.1904, 0.9533, 0.7955], ["O", 0.2378, 0.9679, 0.8639], ["O", 0.1617, 0.2525, 0.9135], ["O", 0.784, 0.3479, 0.6872], ["O", 0.3314, 0.1937, 0.9646], ["Ta", 0.6749, 0.1654, 0.664], ["O", 0.6054, 0.1473, 0.8471], ["Ta", 0.5509, 0.2733, 0.7205], ["O", 0.4875, 0.5481, 0.7429], ["O", 0.2567, 0.7894, 0.6913], ["O", 0.8358, 0.168, 0.9648], ["O", 0.266, 0.2021, 0.6901], ["O", 0.1978, 0.339, 0.6392], ["O", 0.3282, 0.5212, 0.9094], ["Ta", 0.0116, 0.2933, 0.9351], ["O", 0.678, 0.842, 0.6402], ["Er", 0.8305, 0.9233, 0.6743], ["Er", 0.2543, 0.6103, 0.803], ["O", 0.1699, 0.8202, 0.6392], ["O", 0.8201, 0.1752, 0.637], ["O", 0.0738, 0.9626, 0.9092], ["O", 0.6841, 0.5198, 0.836], ["O", 0.7695, 0.3997, 0.9032], ["O", 0.0019, 0.8683, 0.8141], ["O", 0.9036, 0.5521, 0.7936], ["O", 0.226, 0.8779, 0.7629], ["O", 0.5051, 0.4894, 0.6368], ["O", 0.5108, 0.0256, 0.6392], ["Ta", 0.8076, 0.3769, 0.767], ["O", 0.1107, 0.0676, 0.7703], ["O", 0.3586, 0.1889, 0.9106], ["O", 0.7892, 0.9792, 0.8111], ["Ta", 0.7257, 0.6643, 0.7403], ["O", 0.874, 0.2172, 0.839], ["Er", 0.9419, 0.2836, 0.7126], ["Ta", 0.3504, 0.6934, 0.9225], ["O", 0.1738, 0.3227, 0.7365], ["O", 0.5256, 0.0067, 0.9643], ["O", 0.1363, 0.9434, 0.7115], ["O", 0.3365, 0.1271, 0.8093], ["O", 0.8587, 0.1176, 0.9155], ["O", 0.6075, 0.0925, 0.9097], ["O", 0.9818, 0.0899, 0.7114], ["Ta", 0.7772, 0.5289, 0.6718], ["O", 0.141, 0.8246, 0.9624], ["O", 0.9162, 0.7282, 0.7445], ["O", 0.2286, 0.6157, 0.8522], ["O", 0.6927, 0.8291, 0.7457], ["O", 0.0774, 0.1449, 0.8574], ["Ta", 0.3542, 0.3323, 0.9351], ["O", 0.5467, 0.4551, 0.9157], ["O", 0.9936, 0.9935, 0.6412], ["O", 0.2313, 0.7476, 0.9015], ["Er", 0.2792, 0.9982, 0.6722], ["O", 0.9984, 0.5105, 0.6374], ["Ta", 0.3548, 0.3603, 0.6629], ["O", 0.8341, 0.6633, 0.9651], ["Er", 0.1981, 0.3955, 0.866], ["O", 0.3032, 0.6519, 0.6388], ["O", 0.7533, 0.0832, 0.689], ["Er", 0.5133, 0.288, 0.8355], ["O", 0.9682, 0.6269, 0.6861], ["Ta", 0.2088, 0.1127, 0.8814], ["Ta", 0.1728, 0.758, 0.8597], ["O", 0.1718, 0.3295, 0.964], ["O", 0.6742, 0.8572, 0.964], ["Ta", 0.6443, 0.8366, 0.7864], ["O", 0.0205, 0.3842, 0.9], ["O", 0.2286, 0.8076, 0.8185], ["O", 0.6756, 0.3634, 0.9632], ["O", 0.6603, 0.2821, 0.799], ["Er", 0.1082, 0.7156, 0.7304], ["Ta", 0.7255, 0.4964, 0.9298], ["Ta", 0.6646, 0.0066, 0.937], ["O", 0.3481, 0.3008, 0.8617], ["Er", 0.0231, 0.1623, 0.8122], ["O", 0.1732, 0.3903, 0.8172], ["Ta", 0.9961, 0.8366, 0.9401], ["Ta", 0.1541, 0.6323, 0.6651], ["O", 0.5775, 0.9758, 0.7878], ["O", 0.3444, 0.1819, 0.6386], ["O", 0.4782, 0.6938, 0.8036], ["O", 0.5403, 0.8241, 0.9146], ["O", 0.8693, 0.2462, 0.7821], ["O", 0.6848, 0.2244, 0.7392]]}, "definitions": "The barrier for holes is the channel's valence edge less the insulator's, and that for electrons is the insulator's conduction edge less the channel's. By our own rule, the glass's valence edge passes over one filled level for every 20 anions, which in oxides usually puts it 0.2 to 0.7 eV under the highest, and with nitrogen can put it further. Its conduction edge passes over up to as many empty levels that are spread over fewer than ten atoms.", "run_times": ["r²SCAN and HSE06 on the channel's crystal in our DFT code (8 atoms): 8 s on 16 vCPUs (Intel Xeon).", "melt, quench and vibrations of the glass with PET-MAD, 6 runs (96 atoms): 1,854 to 4,961 s each on 4 vCPUs (AMD EPYC).", "r²SCAN relaxation of the glass in our DFT code, 6 runs (96 atoms): 198 to 1,386 s each on 16 vCPUs (Intel Xeon).", "levels of the glass in our DFT code, once with HSE06 and twice with dielectric-dependent PBE0, 6 runs (96 atoms): 283 to 347 s each on 16 vCPUs (AMD EPYC, Intel Xeon).", "melt and quench of the insulator on the channel with PET-MAD, 10 runs (276 atoms): 1,160 to 1,744 s each on 16 vCPUs (AMD EPYC, Intel Xeon).", "r²SCAN relaxation of the stack in our DFT code, 10 runs (372 atoms): 290 to 573 s each on 16 vCPUs (Intel Xeon)."]}